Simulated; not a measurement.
{"formula": "RbBS3", "space_group": "P2_1/c", "property": "point defect", "of": {"defect": "B vacancy"}, "method": {"name": "r²SCAN supercell at one k-point, searched from several starting structures in PBEsol, corrected for its size, and set against HSE06's band edges", "program": "VASP 6.6.1, with our DFT code for the band edges and the permittivity, and pydefect 0.10.1 for the correction"}, "notes": ["Charges from +3 to −3 were calculated, in a supercell of 60 atoms whose images lie 10.3 Å apart. There, at one mean-value k-point, away from Γ, VASP relaxed 20 defect structures with PBEsol, and then, with r²SCAN, the best at each charge that the defect held. A relaxation stops, often at its first step in the second functional, once it is predicted to gain under 4 meV more in the first or 8 meV in the second, and that gain is counted. One that runs out of steps may have up to 50 meV left. The size correction (after Kumagai and Oba) uses a static permittivity of 5.9 to 9.0 by axis.", "Two or more of the vacancy's holes can bond the anions around it in many ways, and the search began from few of those. In our tests on cations' vacancies a wider one lowered some states by over 1 eV, and changed the stable charges of 25 of 38, mostly by adding a positive one low in the gap. So at the charges that hold that many holes the energy may be too high, and a stable charge or a level may be missing or wrong.", "The remaining notes are on the crystal's structure and ground state.", "The gap in r²SCAN is typically 20 to 30% too narrow, by our tests."], "caution": "Some of these results are doubtful; see the notes after them.", "structure": {"cell": {"a": 7.128, "b": 11.925, "c": 5.83, "beta": 105.04}, "sites": [["Rb", "4e", 0.2412, 0.0802, 0.2976], ["B", "4e", 0.2084, 0.7317, 0.1839], ["S", "4e", 0.0557, 0.6962, 0.8731], ["S", "4e", 0.31, 0.5972, 0.348], ["S", "4e", 0.4337, 0.6772, 0.6689]], "relaxed_in": "r²SCAN", "starting_structure": "a measured one from the Crystallography Open Database"}, "values": {"host_band_gap_eV": 3.47, "stable_charges": [1, 0, -1, -2, -3], "further_charges_may_be_stable": true, "transition_levels": [{"charges": "+1/0", "above_valence_band_eV": 0.67, "below_conduction_band_eV": 2.8}, {"charges": "0/-1", "above_valence_band_eV": 1.03, "below_conduction_band_eV": 2.44}, {"charges": "-1/-2", "above_valence_band_eV": 2.45, "below_conduction_band_eV": 1.02}, {"charges": "-2/-3", "above_valence_band_eV": 2.63, "below_conduction_band_eV": 0.84}], "formation_energy_with_fermi_level_at_valence_band_top_eV": {"+1": 0.95, "0": 1.62, "-1": 2.65, "-2": 5.1, "-3": 7.73}, "formation_energy_with_fermi_level_in_mid_gap_eV": 0.91, "growth_for_these_energies": {"favours_the_defect": "most", "chemical_potentials_from_elements_at_0_K_eV": {"B": -1.64}, "in_equilibrium_with": ["solid Rb₂B₂S₇ (structure by analogy)", "solid Rb₂S₅ from the Materials Project"]}, "opposite_growth": {"chemical_potentials_from_elements_at_0_K_eV": {"B": -1.25}, "in_equilibrium_with": ["solid RbBS₂ from the Materials Project", "solid Rb₂B₄S₇ (structure by analogy)"], "adds_to_formation_energy_eV": 0.39}, "unpaired_electrons": {"+1": 0, "0": 1, "-1": 0, "-2": 1, "-3": 0}, "capture_of_a_carrier": {"charge_before": 0, "captures": "electron", "zero_phonon_line_eV": 2.44, "relaxation_energy_eV": 0.71, "mean_phonon_energy_meV": 40, "huang_rhys_factor": 17.5, "classical_barrier_to_nonradiative_capture_eV": 1.06, "emission_peak_if_radiative_eV": 1.73, "emission_width_at_300_K_eV": 0.49}}, "ground_state": {"method": "r²SCAN", "program": "our DFT code", "energy_above_hull_meV_per_atom": 0, "magnetic_order": "none"}, "notes_on_the_results": {"notes": ["Aligned by the mean electrostatic potential, HSE06's valence-band top lies 0.46 eV below r²SCAN's, and its conduction-band bottom 0.32 eV above r²SCAN's, whose gap is 2.69 eV with the supercell's settings. Unless it is said below, a deep level stays put while those edges move, so its depth changes by that edge's shift.", "At a charge of +1, one S atom nearby moves 1.1 Å, and then has 2 S at 2.03 to 2.15 Å, while 3 other S atoms move 0.6 to 0.8 Å, and 4 atoms have between them formed 2 S–S bonds of 2.14 Å. At a charge of 0, with one unpaired electron and 79% of the atoms' spin on two S, one S atom nearby moves 1.1 Å, and then has 2 S at 2.02 to 2.09 Å, while 2 other S atoms move 0.6 to 0.7 Å away from the site. At a charge of −1, one S atom nearby moves 1.0 Å, and then has 2 S at 2.02 to 2.09 Å, while one other S atom moves 0.8 Å away from the site. At a charge of −2, with one unpaired electron and 74% of the atoms' spin on three S, its 4 nearest S (at first 1.90 to 1.96 Å away) move by 0.2 to 0.6 Å outwards. At a charge of −3, its 4 nearest S (at first 1.90 to 1.96 Å away) move by 0.4 to 0.8 Å outwards.", "At a charge of 0 the defect can capture an electron from the conduction-band bottom, which frees 2.44 eV. The atoms then move, by 4.2 amu^½ Å in mass-weighted distance, and give 0.71 eV to phonons, so the emission peaks at 1.73 eV. Of that relaxation, 0.20 eV is the correction for the cell's size, mostly for the ions' polarisation beyond it. The motion and its forces are only those within the cell. By the forces that set off that motion, the phonons' mean energy is 40 meV, and so the Huang–Rhys factor is 18. That makes the band 0.40 eV wide at half its height in the cold, and 0.49 eV at 300 K. The two states' parabolas cross 1.1 eV up, which is the classical barrier to capture without light. Any error in HSE06's gap passes into these energies. Stiff modes rule the phonons' mean energy, so the Huang–Rhys factor is a lower bound. The electron is taken from its band's edge, though by this method it first traps itself in this crystal, by 1.38 eV, which would lower the zero-phonon line by as much. In our tests in GaN, this method's emission peaks were 0.15 to 0.9 eV too low.", "With the Fermi level less than 0.92 eV below the conduction-band bottom its energy is below zero, so it would form until it had pushed the Fermi level back.", "The size correction reaches 2.4 eV, so the energy at a charge of −3 is less sure. By this method, the last electron at a charge of −2 and −3 is bound hardly more deeply, if at all, than one that traps itself in the perfect crystal, which gains 1.38 eV with its self-interaction avoided. So it may belong or pass to the host, and those charges may not be stable. The charge −2 is stable by only 0.09 eV, which is within this method's error, so it may not be stable at all. Only the nearest neighbours are listed, so longer bonds may be left out. HSE06 often makes so wide a gap too narrow, by a few tenths of an eV or, in the widest, by over 2 eV, so levels may lie further from one edge or both than is given, and one just inside the true gap may be missed. The edges' error also passes into the formation energies of charged states, and of those with a shallow or localised carrier."], "on_the_method": {"known_error": "This sort of defect wasn't checked systematically, but donors' levels deeper than 0.1 eV were 0.4 eV from measured ones on average, and anion vacancies' 0.6 eV; formation energies were 0.5 eV off for Schottky and Frenkel pairs, nearly all in halides, and a like calculation of neutral oxygen vacancies was 0.8 eV off."}}, "run_times": {"this_property": ["Our DFT code, r²SCAN single point (20 atoms, 24 k-points): 10 s on 4 vCPUs (Intel Xeon).", "Our DFT code, HSE06 single point with band energies (20 atoms, 24 k-points, bands at 4 k-points): 93 s on 32 vCPUs (AMD EPYC).", "Our DFT code, r²SCAN single point with band energies (20 atoms, 40 k-points, bands at 4 k-points): 23 s on 4 vCPUs (AMD EPYC).", "Our DFT code, r²SCAN DFPT Γ-point phonons, permittivity and Born charges with their ground state (20 atoms, 40 k-points, further k-points of its own for the field's response): 43 s on 16 vCPUs (AMD EPYC).", "pydefect, finite-size charge corrections, 23 runs: 2 to 4 s each on 4 vCPUs, summing to 67 s.", "Its runs, timed or not, include those on the perfect crystal, and any on an element, but not those behind its hull of competing phases."]}}